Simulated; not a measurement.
{"formula": "Au2HfAl", "space_group": "Fm-3m", "property": "relaxed structure and ground state", "method": {"name": "r²SCAN+rVV10", "program": "dft", "spin_orbit_shift_from": {"band gap": "r²SCAN+rVV10+SOC", "formation energy": "r²SCAN+rVV10+SOC"}, "in_general": "The crystal is relaxed with density functional theory in a plane-wave PAW code, using r²SCAN+rVV10, with spin. That is r²SCAN, a meta-GGA functional, with the nonlocal rVV10 term for dispersion forces. DFT starts from a learned potential's guess (PET-MAD or PET-OMat) where that lies near the starting structure, and from the starting structure too where the guess goes far. A few collinear magnetic orders are tried wherever a moment survives, and the relaxation keeps the starting symmetry unless such an order lowers it. All this is at 0 K, for perfectly ordered crystals, without zero-point energy, spin–orbit coupling or a Hubbard U.", "caveats": ["In tests, the formation energies of hafnium's oxides and nitrides differed by up to 0.07 eV per atom between programs that used the same functional."]}, "values": {"volume_Å3_per_atom": 17.56, "density_g_per_cm3": 14.17, "formation_energy_eV_per_atom": -0.522, "cohesive_energy_eV_per_atom": 5.04, "band_gap_eV": 0.0, "formation_energy_with_spin_orbit_eV_per_atom": -0.548, "band_gap_with_spin_orbit_eV": 0.0, "magnetic_order": "none"}, "structure": {"cell": {"a": 6.55}, "sites": [["Au", "8c", 0.25, 0.25, 0.25], ["Hf", "4a", 0, 0, 0], ["Al", "4b", 0.5, 0.5, 0.5]], "relaxed_in": "r²SCAN+rVV10", "starting_structure": "a calculated one from the Materials Project", "before_relaxation": {"space_group": "Fm-3m", "cell": {"a": 6.624}, "sites": [["Au", "8c", 0.25, 0.25, 0.25], ["Hf", "4a", 0, 0, 0], ["Al", "4b", 0.5, 0.5, 0.5]]}}, "notes_on_the_results": {"notes": ["Relaxed Au₂HfAl: space group Fm-3m, 4 atoms in the primitive cell, 17.56 Å³ per atom, 14.17 g/cm³", "Neighbours: Au has 4 Al at 2.84 Å, 4 Hf at 2.84 Å and 6 Au at 3.27 Å. Hf has 8 Au at 2.84 Å and 6 Al at 3.27 Å. Al has 8 Au at 2.84 Å and 6 Hf at 3.27 Å.", "Formation energy: −0.522 eV per atom, from fcc Au (space group Fm-3m), hcp Hf (space group P6_3/mmc) and fcc Al (space group Fm-3m).", "Magnetism: no moments. No lower state came from starting with parallel spins.", "Band gap (r²SCAN+rVV10): none, so it is a metal. The density of states at the Fermi level, averaged over about 0.1 eV, is 0.26 per eV per atom.", "In r²SCAN+rVV10 it is a metal with spin–orbit coupling and without it. The coupling hardly changes the density of states at the Fermi level.", "In r²SCAN+rVV10 the coupling lowers the formation energy by 0.026 eV per atom, to −0.548."]}, "run_times": {"this_calculation": ["r²SCAN+rVV10 single point, 4 runs (4 atoms): from 3 s (5×5×5 k-mesh, spin-polarised) to 4 s (432 k-points, spin-polarised, light settings) on 4 vCPUs (AMD EPYC), summing to 13 s.", "r²SCAN+rVV10 relaxation (4 atoms, 8×8×8 k-mesh, 5 steps): 10 s on 4 vCPUs (AMD EPYC).", "r²SCAN+rVV10 relaxation (4 atoms, 14×14×14 k-mesh, 4 steps): 5 s on 16 vCPUs (AMD EPYC).", "r²SCAN+rVV10 single point with band energies (4 atoms, 9×9×9 k-mesh, bands at 108 k-points): 5 s on 4 vCPUs (AMD EPYC).", "r²SCAN+rVV10 single point with density of states (4 atoms, 2,000 k-points): 5 s on 4 vCPUs (AMD EPYC).", "r²SCAN+rVV10+SOC single point with density of states (4 atoms, 2,000 k-points): 7 s on 16 vCPUs (AMD EPYC).", "Together these used 5.4 vCPU-minutes."]}}